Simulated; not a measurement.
{"formula": "NbIrSi", "space_group": "Pnma", "property": "Bader charges", "method": {"name": "r²SCAN, with Bader's analysis of the density", "program": "our DFT code", "known_error": "In our tests on over 100 crystals, our DFT code's and VASP's mean charges of an element differed by 0.01 e in the median, and by about 0.3 e at most, in perchlorates, where our DFT code's match a calculation with all the electrons."}, "notes": ["A Bader charge is not an oxidation state: in a salt it's usually smaller, and in an alloy it also counts how the atoms share the space.", "Our own script averages the atoms' charges, and gives any maximum of the density on a bond between two like atoms of a non-metal or metalloid to those atoms.", "Electrons between the atoms, as in an electride, count as an atom's unless the density has a maximum there.", "The values leave out spin–orbit coupling."], "values": {"mean_charges_e": {"Nb": 1.3, "Ir": -1.78, "Si": 0.47}, "mean_basin_volumes_Å3": {"Nb": 13.4, "Ir": 20.0, "Si": 11.0}}, "structure": {"cell": {"a": 6.436, "b": 3.788, "c": 7.282}, "sites": [["Nb", "4c", 0.0237, 0.25, 0.1719], ["Ir", "4c", 0.1453, 0.25, 0.564], ["Si", "4c", 0.2703, 0.25, 0.8757]], "relaxed_in": "r²SCAN", "starting_structure": "a measured one from the Crystallography Open Database"}, "ground_state": {"method": "r²SCAN", "program": "our DFT code", "energy_above_hull_meV_per_atom": 0, "magnetic_order": "none"}, "run_times": {"this_property": ["Our DFT code, r²SCAN single point with Bader charges (12 atoms, 500 k-points): 35 s on 4 vCPUs (AMD EPYC)."]}}